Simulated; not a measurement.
{"material": "amorphous Lu₀.₈Nb₀.₂O₁.₇ on Ge", "family": "amorphous insulators on silicon, germanium and other cubic channels", "design": {"channel": "Ge", "host": "Lu", "guest": "Nb", "share": 0.2, "nitrogen": 0}, "what": "one periodic stack of amorphous Lu₀.₈Nb₀.₂O₁.₇ and Ge(001), with two interfaces", "formula": "Lu35Nb9Ge88O91", "method": "A stack is periodic, with two abrupt interfaces on Ge(001), and has no native oxide, interlayer, hydrogen or fixed charge. The insulator has just enough extra anions to take the electrons of the faces' cut bonds. The insulator was melted and quenched between the faces by the learned potential PET-MAD, with every mass set to 25 u, under restraints that keep the channel whole, its back bonds free of anions, the anions apart and the film unpolarised. Then r²SCAN relaxed it for up to about eight steps at one k-point, with the channel's inner planes held, and lined up the two sides by the potentials at their atoms. The insulator's edges are medians over 6 cells of the glass alone, which PET-MAD quenched and r²SCAN relaxed. They are from PBE0 with 1/ε∞ of exact exchange, in one snapshot of PET-MAD's zero-point and 300 K vibrations. The channel's edges are HSE06's at r²SCAN's lattice, with the valence edge raised as spin–orbit coupling raises r²SCAN's. The code is our DFT code, but for the channel's lattice and spin–orbit shift and the glass's ε∞, which are VASP's.", "check_against_measurements": {"summary": "This method failed its check, against internal photoemission from one group on 12 channels and photoemission from seven groups on silicon. Between channels, a change in the insulator's conduction edge over the channel's valence edge was 0.68 eV off (root mean square), where 0.5 was allowed and predicting no change gives 0.70. A change of insulator was 0.69 eV off for electrons, against 0.64, and 0.87 for holes, against 0.92. Without silica, both were about twice as far off as predicting no change. Against internal photoemission, the conduction edges of insulators other than silica lay 0.5 eV too low on silicon, on average, and 0.5 eV too high on germanium. Barriers for holes were 0.7 eV too high on average, and Al₂O₃'s and HfO₂'s on silicon 0.9 to 2.3 eV too high. Nine of the alloy channels weren't compared, SiGe among them. The channel's gap, which the barrier for electrons subtracts, is unchecked, as are the density, the permittivity and the bonds.", "properties": {}}, "caveats": ["The potential feels no long-range field, and it sets where the ions near the interface end up, and so the interface's dipole. Melting eight pairs again in r²SCAN moved their mean barriers by up to 0.7 eV, and the standard errors leave that out.", "A stack has a gap if r²SCAN gives it over 0.3 eV at its one k-point. The others are averaged in, and the mean is unsound if they are the majority.", "By our own rule, a cell is partly crystallised if its cations' strongest Bragg peak is over half a perfect crystal's. Glassy ones have 0.15 to 0.4 of it, and some lie between.", "The hybrid's gaps of these glasses can miss those of real films by about 2 eV either way. Silica's is 9.9 eV against a measured 8.9 (Afanas'ev and Stesmans, 2000)."], "this_stack": {"electron_barrier_ev": 2.19, "hole_barrier_ev": 2.639, "r2scan_gap_at_one_k_point_ev": 0.047}, "mean_of_all_stacks": {"electron_barrier_ev": 2.109, "hole_barrier_ev": 2.72, "percent_with_a_gap": 80.0}, "partly_crystallised": false, "strongest_bragg_peak_of_the_cations": 0.179, "mean_atom_of_the_channel_faces": {"bonds_to_insulator_anions": 2.062, "bonds_to_insulator_cations": 0.0, "bonds_along_the_face": 0.0, "share_with_under_four_bonds": 0.062}, "largest_force_left_ev_angstrom": 0.279, "quench_ps": 13.8, "structure_from_learned_potential": {"lattice_angstrom": [[11.361, 0.0, 0.0], [0.0, 11.361, 0.0], [0.0, 0.0, 30.554]], "sites_fractional": [["Ge", 0.9802, 0.99, 0.4697], ["Ge", 0.2907, 0.2683, 0.4677], ["Ge", 0.9769, 0.4816, 0.4661], ["Ge", 0.2393, 0.7659, 0.458], ["Ge", 0.5224, 0.0241, 0.4672], ["Ge", 0.7351, 0.2666, 0.469], ["Ge", 0.4857, 0.4996, 0.4762], ["Ge", 0.7905, 0.762, 0.4699], ["Ge", 0.1315, 0.3734, 0.4248], ["Ge", 0.3833, 0.1249, 0.4171], ["Ge", 0.1173, 0.8955, 0.4155], ["Ge", 0.3667, 0.6194, 0.4222], ["Ge", 0.6251, 0.3947, 0.4201], ["Ge", 0.8621, 0.129, 0.4245], ["Ge", 0.6354, 0.8732, 0.4257], ["Ge", 0.8801, 0.6253, 0.4169], ["Ge", 0.0007, 0.2471, 0.3769], ["Ge", 0.2537, 0.0066, 0.371], ["Ge", 0.0028, 0.7539, 0.3717], ["Ge", 0.2479, 0.496, 0.3735], ["Ge", 0.5051, 0.2578, 0.3729], ["Ge", 0.7495, 0.9995, 0.3744], ["Ge", 0.5014, 0.7485, 0.3771], ["Ge", 0.752, 0.5059, 0.3715], ["Ge", 0.125, 0.125, 0.3254], ["Ge", 0.375, 0.375, 0.3254], ["Ge", 0.125, 0.625, 0.3254], ["Ge", 0.375, 0.875, 0.3254], ["Ge", 0.625, 0.125, 0.3254], ["Ge", 0.875, 0.375, 0.3254], ["Ge", 0.625, 0.625, 0.3254], ["Ge", 0.875, 0.875, 0.3254], ["Ge", 0.0, 0.0, 0.2789], ["Ge", 0.25, 0.25, 0.2789], ["Ge", 0.0, 0.5, 0.2789], ["Ge", 0.25, 0.75, 0.2789], ["Ge", 0.5, 0.0, 0.2789], ["Ge", 0.75, 0.25, 0.2789], ["Ge", 0.5, 0.5, 0.2789], ["Ge", 0.75, 0.75, 0.2789], ["Ge", 0.125, 0.375, 0.2324], ["Ge", 0.375, 0.125, 0.2324], ["Ge", 0.125, 0.875, 0.2324], ["Ge", 0.375, 0.625, 0.2324], ["Ge", 0.625, 0.375, 0.2324], ["Ge", 0.875, 0.125, 0.2324], ["Ge", 0.625, 0.875, 0.2324], ["Ge", 0.875, 0.625, 0.2324], ["Ge", 0.0, 0.25, 0.1859], ["Ge", 0.25, 0.0, 0.1859], ["Ge", 0.0, 0.75, 0.1859], ["Ge", 0.25, 0.5, 0.1859], ["Ge", 0.5, 0.25, 0.1859], ["Ge", 0.75, 0.0, 0.1859], ["Ge", 0.5, 0.75, 0.1859], ["Ge", 0.75, 0.5, 0.1859], ["Ge", 0.125, 0.125, 0.1394], ["Ge", 0.375, 0.375, 0.1394], ["Ge", 0.125, 0.625, 0.1394], ["Ge", 0.375, 0.875, 0.1394], ["Ge", 0.625, 0.125, 0.1394], ["Ge", 0.875, 0.375, 0.1394], ["Ge", 0.625, 0.625, 0.1394], ["Ge", 0.875, 0.875, 0.1394], ["Ge", 0.003, 0.9978, 0.0905], ["Ge", 0.252, 0.2504, 0.0912], ["Ge", 0.9879, 0.5108, 0.0941], ["Ge", 0.2501, 0.7532, 0.091], ["Ge", 0.497, 0.0029, 0.0911], ["Ge", 0.7496, 0.2512, 0.0899], ["Ge", 0.5023, 0.491, 0.0913], ["Ge", 0.7549, 0.7474, 0.0933], ["Ge", 0.1113, 0.3838, 0.0522], ["Ge", 0.3647, 0.1165, 0.0408], ["Ge", 0.1223, 0.8712, 0.0405], ["Ge", 0.3736, 0.6175, 0.0478], ["Ge", 0.6247, 0.371, 0.0395], ["Ge", 0.877, 0.124, 0.0435], ["Ge", 0.6279, 0.8693, 0.0497], ["Ge", 0.8819, 0.639, 0.0423], ["Ge", 0.0125, 0.2528, 0.0001], ["Ge", 0.1944, 0.0342, 0.9847], ["Ge", 0.0139, 0.7436, 0.9839], ["Ge", 0.2216, 0.5118, 0.0038], ["Ge", 0.5164, 0.2165, 0.9913], ["Ge", 0.7416, 0.9978, 0.0001], ["Ge", 0.5148, 0.731, 0.0046], ["Ge", 0.7301, 0.5303, 0.9979], ["O", 0.2504, 0.444, 0.7571], ["O", 0.1505, 0.6088, 0.6982], ["O", 0.0192, 0.1143, 0.607], ["O", 0.2866, 0.9432, 0.5692], ["Lu", 0.9849, 0.5763, 0.8119], ["O", 0.8706, 0.7328, 0.6933], ["Nb", 0.8875, 0.0129, 0.5767], ["O", 0.1159, 0.164, 0.8737], ["O", 0.6509, 0.8505, 0.7972], ["O", 0.1382, 0.6316, 0.977], ["Lu", 0.6933, 0.5077, 0.812], ["O", 0.4175, 0.7033, 0.7028], ["O", 0.5104, 0.4317, 0.8143], ["O", 0.2809, 0.199, 0.5188], ["Lu", 0.23, 0.6067, 0.9103], ["Nb", 0.3712, 0.8341, 0.5391], ["Lu", 0.3758, 0.2533, 0.6526], ["O", 0.0528, 0.6575, 0.6097], ["Lu", 0.4954, 0.7647, 0.7634], ["O", 0.252, 0.1527, 0.62], ["O", 0.8838, 0.1949, 0.856], ["O", 0.4713, 0.3815, 0.6068], ["Lu", 0.6072, 0.9805, 0.5858], ["O", 0.5652, 0.1658, 0.5977], ["O", 0.9985, 0.2766, 0.9425], ["Lu", 0.5165, 0.2281, 0.536], ["O", 0.7306, 0.9943, 0.7042], ["Lu", 0.9236, 0.082, 0.9129], ["O", 0.486, 0.0817, 0.8609], ["O", 0.5293, 0.8188, 0.5562], ["O", 0.28, 0.0688, 0.9362], ["O", 0.1567, 0.2262, 0.7701], ["Lu", 0.6286, 0.0719, 0.9142], ["O", 0.5447, 0.2281, 0.6878], ["O", 0.3379, 0.7053, 0.5756], ["O", 0.7092, 0.3447, 0.7732], ["O", 0.183, 0.7536, 0.5121], ["O", 0.2152, 0.9527, 0.8199], ["O", 0.0232, 0.4111, 0.7664], ["O", 0.6243, 0.1251, 0.7817], ["O", 0.8775, 0.3659, 0.4817], ["Lu", 0.795, 0.8633, 0.8485], ["Nb", 0.5569, 0.9791, 0.8188], ["O", 0.8318, 0.2357, 0.6794], ["O", 0.4307, 0.8392, 0.8263], ["Lu", 0.4543, 0.782, 0.8936], ["O", 0.2464, 0.7962, 0.8934], ["O", 0.5014, 0.5519, 0.5326], ["O", 0.6084, 0.889, 0.8806], ["O", 0.8271, 0.2503, 0.5971], ["Lu", 0.8441, 0.3962, 0.725], ["O", 0.5009, 0.232, 0.9338], ["Lu", 0.5265, 0.3245, 0.7504], ["O", 0.7831, 0.9588, 0.9459], ["O", 0.7178, 0.7885, 0.617], ["O", 0.6144, 0.6201, 0.7653], ["O", 0.7768, 0.6914, 0.5203], ["Lu", 0.1811, 0.0972, 0.5611], ["Nb", 0.7536, 0.2021, 0.8131], ["O", 0.1627, 0.5768, 0.848], ["O", 0.0578, 0.1925, 0.6895], ["O", 0.9529, 0.8681, 0.5796], ["O", 0.3064, 0.3462, 0.8697], ["Nb", 0.3074, 0.5642, 0.7143], ["Lu", 0.7817, 0.7339, 0.7585], ["Lu", 0.6562, 0.6532, 0.5724], ["Lu", 0.1343, 0.4987, 0.6305], ["Lu", 0.3828, 0.7877, 0.6414], ["O", 0.4642, 0.9693, 0.7618], ["O", 0.8146, 0.6779, 0.8328], ["Lu", 0.1673, 0.9748, 0.8882], ["O", 0.3696, 0.8484, 0.4762], ["O", 0.84, 0.5509, 0.7647], ["O", 0.4855, 0.0279, 0.5244], ["O", 0.6179, 0.6312, 0.9796], ["O", 0.9337, 0.425, 0.8513], ["Lu", 0.5908, 0.5943, 0.6881], ["O", 0.074, 0.7424, 0.7925], ["O", 0.2143, 0.8584, 0.6597], ["O", 0.3903, 0.6134, 0.8739], ["O", 0.7183, 0.0499, 0.8468], ["O", 0.788, 0.4748, 0.9502], ["Lu", 0.2455, 0.7557, 0.8224], ["Lu", 0.0277, 0.2738, 0.8231], ["Lu", 0.473, 0.2737, 0.8557], ["O", 0.771, 0.1844, 0.9312], ["O", 0.5997, 0.1624, 0.4735], ["O", 0.7284, 0.4859, 0.5913], ["Lu", 0.0528, 0.7614, 0.6675], ["O", 0.652, 0.7792, 0.7054], ["Nb", 0.7773, 0.8591, 0.6676], ["O", 0.3367, 0.6456, 0.7746], ["O", 0.0145, 0.3744, 0.5963], ["O", 0.452, 0.4683, 0.7106], ["O", 0.1607, 0.1901, 0.9948], ["Lu", 0.2144, 0.2583, 0.9218], ["O", 0.6974, 0.4434, 0.6854], ["O", 0.2547, 0.4679, 0.5745], ["O", 0.8622, 0.9035, 0.7792], ["O", 0.4115, 0.3619, 0.4895], ["O", 0.4403, 0.7948, 0.9616], ["O", 0.0638, 0.0026, 0.9513], ["O", 0.4067, 0.2262, 0.7903], ["Nb", 0.397, 0.5269, 0.5901], ["O", 0.7752, 0.0049, 0.6224], ["Lu", 0.0381, 0.9194, 0.7945], ["O", 0.3316, 0.1083, 0.7026], ["Lu", 0.018, 0.7157, 0.5446], ["O", 0.5022, 0.9367, 0.6459], ["Lu", 0.8319, 0.3459, 0.9055], ["O", 0.682, 0.3088, 0.8557], ["O", 0.3148, 0.5733, 0.6452], ["O", 0.1011, 0.0071, 0.7387], ["Lu", 0.29, 0.0858, 0.7711], ["Nb", 0.1288, 0.3384, 0.7262], ["O", 0.9869, 0.54, 0.5199], ["O", 0.0202, 0.0487, 0.5218], ["O", 0.6909, 0.3093, 0.5235], ["O", 0.6045, 0.0791, 0.9871], ["Lu", 0.5442, 0.0415, 0.702], ["Lu", 0.8527, 0.4015, 0.5535], ["O", 0.0035, 0.4008, 0.6797], ["Lu", 0.3302, 0.4879, 0.8218], ["O", 0.2516, 0.4422, 0.9528], ["Lu", 0.1739, 0.0395, 0.6721], ["O", 0.9231, 0.8452, 0.4851], ["O", 0.7655, 0.0115, 0.5379], ["O", 0.9731, 0.9398, 0.8652], ["O", 0.5221, 0.6302, 0.6231], ["O", 0.9478, 0.9296, 0.6725], ["Lu", 0.9056, 0.0703, 0.7186], ["O", 0.2392, 0.3735, 0.6783], ["Lu", 0.6676, 0.3126, 0.6338], ["Nb", 0.9611, 0.2598, 0.637], ["O", 0.8896, 0.2009, 0.7736]]}, "structure_after_r2scan": {"lattice_angstrom": [[11.361, 0.0, 0.0], [0.0, 11.361, 0.0], [0.0, 0.0, 30.554]], "sites_fractional": [["Ge", 0.9722, 0.9876, 0.4663], ["Ge", 0.2821, 0.2713, 0.4669], ["Ge", 0.9684, 0.4869, 0.4698], ["Ge", 0.258, 0.77, 0.4534], ["Ge", 0.5166, 0.0294, 0.4674], ["Ge", 0.7288, 0.2653, 0.4686], ["Ge", 0.4766, 0.5033, 0.474], ["Ge", 0.7708, 0.7648, 0.466], ["Ge", 0.1251, 0.3816, 0.4256], ["Ge", 0.3766, 0.1287, 0.4172], ["Ge", 0.1175, 0.8926, 0.4162], ["Ge", 0.3712, 0.6211, 0.417], ["Ge", 0.6221, 0.3969, 0.4208], ["Ge", 0.8613, 0.1336, 0.4233], ["Ge", 0.6268, 0.881, 0.4231], ["Ge", 0.8742, 0.6269, 0.4176], ["Ge", 0.0001, 0.2501, 0.3766], ["Ge", 0.2522, 0.0057, 0.3711], ["Ge", 0.002, 0.7516, 0.3725], ["Ge", 0.2456, 0.4952, 0.3727], ["Ge", 0.5037, 0.2578, 0.3737], ["Ge", 0.7493, 0.0022, 0.3739], ["Ge", 0.5039, 0.7521, 0.3746], ["Ge", 0.7512, 0.5042, 0.3715], ["Ge", 0.125, 0.125, 0.3254], ["Ge", 0.375, 0.375, 0.3254], ["Ge", 0.125, 0.625, 0.3254], ["Ge", 0.375, 0.875, 0.3254], ["Ge", 0.625, 0.125, 0.3254], ["Ge", 0.875, 0.375, 0.3254], ["Ge", 0.625, 0.625, 0.3254], ["Ge", 0.875, 0.875, 0.3254], ["Ge", 0.0, 0.0, 0.2789], ["Ge", 0.25, 0.25, 0.2789], ["Ge", 0.0, 0.5, 0.2789], ["Ge", 0.25, 0.75, 0.2789], ["Ge", 0.5, 0.0, 0.2789], ["Ge", 0.75, 0.25, 0.2789], ["Ge", 0.5, 0.5, 0.2789], ["Ge", 0.75, 0.75, 0.2789], ["Ge", 0.125, 0.375, 0.2324], ["Ge", 0.375, 0.125, 0.2324], ["Ge", 0.125, 0.875, 0.2324], ["Ge", 0.375, 0.625, 0.2324], ["Ge", 0.625, 0.375, 0.2324], ["Ge", 0.875, 0.125, 0.2324], ["Ge", 0.625, 0.875, 0.2324], ["Ge", 0.875, 0.625, 0.2324], ["Ge", 0.0, 0.25, 0.1859], ["Ge", 0.25, 0.0, 0.1859], ["Ge", 0.0, 0.75, 0.1859], ["Ge", 0.25, 0.5, 0.1859], ["Ge", 0.5, 0.25, 0.1859], ["Ge", 0.75, 0.0, 0.1859], ["Ge", 0.5, 0.75, 0.1859], ["Ge", 0.75, 0.5, 0.1859], ["Ge", 0.125, 0.125, 0.1394], ["Ge", 0.375, 0.375, 0.1394], ["Ge", 0.125, 0.625, 0.1394], ["Ge", 0.375, 0.875, 0.1394], ["Ge", 0.625, 0.125, 0.1394], ["Ge", 0.875, 0.375, 0.1394], ["Ge", 0.625, 0.625, 0.1394], ["Ge", 0.875, 0.875, 0.1394], ["Ge", 0.0053, 0.9954, 0.0909], ["Ge", 0.2543, 0.2465, 0.0915], ["Ge", 0.9893, 0.5085, 0.0945], ["Ge", 0.2519, 0.7499, 0.0916], ["Ge", 0.5, 0.9996, 0.0911], ["Ge", 0.7513, 0.2481, 0.09], ["Ge", 0.5047, 0.4873, 0.092], ["Ge", 0.7559, 0.7444, 0.0932], ["Ge", 0.1127, 0.3787, 0.0531], ["Ge", 0.3675, 0.1122, 0.0407], ["Ge", 0.1253, 0.8682, 0.0415], ["Ge", 0.3734, 0.6108, 0.0488], ["Ge", 0.6263, 0.3663, 0.0392], ["Ge", 0.8779, 0.1186, 0.0432], ["Ge", 0.6264, 0.8627, 0.0484], ["Ge", 0.8803, 0.632, 0.0421], ["Ge", 0.0156, 0.247, 0.0016], ["Ge", 0.1996, 0.0263, 0.9862], ["Ge", 0.0173, 0.7363, 0.9869], ["Ge", 0.2226, 0.504, 0.005], ["Ge", 0.5199, 0.2085, 0.9911], ["Ge", 0.7452, 0.9893, 0.0001], ["Ge", 0.5121, 0.7208, 0.005], ["Ge", 0.73, 0.5238, 0.9972], ["O", 0.2832, 0.4127, 0.7565], ["O", 0.1639, 0.575, 0.7047], ["O", 0.0031, 0.0887, 0.6035], ["O", 0.2687, 0.9428, 0.5584], ["Lu", 0.9944, 0.5631, 0.8158], ["O", 0.8786, 0.7099, 0.7016], ["Nb", 0.8962, 0.9708, 0.5722], ["O", 0.1154, 0.1523, 0.8762], ["O", 0.6661, 0.8337, 0.8041], ["O", 0.1394, 0.6245, 0.9789], ["Lu", 0.6879, 0.4769, 0.8121], ["O", 0.4302, 0.6891, 0.7015], ["O", 0.506, 0.4114, 0.815], ["O", 0.2704, 0.2039, 0.5178], ["Lu", 0.238, 0.6034, 0.9131], ["Nb", 0.36, 0.825, 0.539], ["Lu", 0.3825, 0.2227, 0.6474], ["O", 0.0542, 0.6414, 0.6251], ["Lu", 0.5066, 0.7468, 0.7643], ["O", 0.247, 0.129, 0.6187], ["O", 0.8878, 0.1815, 0.8552], ["O", 0.4223, 0.3632, 0.5915], ["Lu", 0.6039, 0.9854, 0.5848], ["O", 0.5559, 0.1692, 0.6001], ["O", 0.001, 0.2705, 0.9438], ["Lu", 0.5087, 0.2374, 0.5376], ["O", 0.7389, 0.982, 0.695], ["Lu", 0.9321, 0.0758, 0.9143], ["O", 0.496, 0.0632, 0.8621], ["O", 0.5117, 0.8202, 0.5648], ["O", 0.2836, 0.063, 0.9369], ["O", 0.1609, 0.2011, 0.7699], ["Lu", 0.6343, 0.0643, 0.9151], ["O", 0.5482, 0.2152, 0.6892], ["O", 0.3087, 0.7119, 0.581], ["O", 0.6991, 0.3222, 0.7712], ["O", 0.2149, 0.7291, 0.507], ["O", 0.218, 0.939, 0.8206], ["O", 0.0471, 0.4023, 0.7696], ["O", 0.6406, 0.0913, 0.7793], ["O", 0.8751, 0.3654, 0.4833], ["Lu", 0.7962, 0.8491, 0.862], ["Nb", 0.5662, 0.9628, 0.819], ["O", 0.8294, 0.2215, 0.6805], ["O", 0.4394, 0.8245, 0.8269], ["Lu", 0.4584, 0.771, 0.8949], ["O", 0.2538, 0.7887, 0.8931], ["O", 0.481, 0.5588, 0.5294], ["O", 0.6144, 0.8743, 0.8869], ["O", 0.8221, 0.2405, 0.5996], ["Lu", 0.8506, 0.3786, 0.7286], ["O", 0.5067, 0.2222, 0.9333], ["Lu", 0.5111, 0.3141, 0.7499], ["O", 0.7898, 0.9487, 0.9458], ["O", 0.7173, 0.7156, 0.6309], ["O", 0.6232, 0.604, 0.769], ["O", 0.7246, 0.6955, 0.5128], ["Lu", 0.1682, 0.0987, 0.5589], ["Nb", 0.7581, 0.1827, 0.8122], ["O", 0.171, 0.5715, 0.8504], ["O", 0.0546, 0.1622, 0.6875], ["O", 0.9739, 0.8306, 0.5655], ["O", 0.3064, 0.3285, 0.8695], ["Nb", 0.3271, 0.5479, 0.7157], ["Lu", 0.7916, 0.7191, 0.7651], ["Lu", 0.6458, 0.6372, 0.5715], ["Lu", 0.1296, 0.4763, 0.638], ["Lu", 0.396, 0.7843, 0.6415], ["O", 0.473, 0.948, 0.7619], ["O", 0.8489, 0.6853, 0.8357], ["Lu", 0.1724, 0.965, 0.8893], ["O", 0.3832, 0.8511, 0.4754], ["O", 0.8436, 0.5261, 0.7726], ["O", 0.4917, 0.0376, 0.5251], ["O", 0.6184, 0.6259, 0.9794], ["O", 0.9501, 0.4101, 0.8548], ["Lu", 0.6118, 0.5941, 0.6812], ["O", 0.085, 0.7265, 0.7886], ["O", 0.2247, 0.8366, 0.6629], ["O", 0.3977, 0.6006, 0.8757], ["O", 0.726, 0.035, 0.8487], ["O", 0.7842, 0.4706, 0.948], ["Lu", 0.2539, 0.7456, 0.8222], ["Lu", 0.0346, 0.2586, 0.8238], ["Lu", 0.4734, 0.2538, 0.8565], ["O", 0.7778, 0.1761, 0.9322], ["O", 0.5919, 0.1689, 0.469], ["O", 0.7133, 0.4691, 0.5901], ["Lu", 0.0657, 0.7414, 0.6831], ["O", 0.6588, 0.7712, 0.7122], ["Nb", 0.7858, 0.8292, 0.6699], ["O", 0.347, 0.6298, 0.7752], ["O", 0.0162, 0.3527, 0.5994], ["O", 0.4684, 0.458, 0.7048], ["O", 0.161, 0.182, 0.9949], ["Lu", 0.2136, 0.2491, 0.9237], ["O", 0.716, 0.4401, 0.6855], ["O", 0.2158, 0.5065, 0.5707], ["O", 0.8722, 0.9054, 0.7685], ["O", 0.404, 0.3645, 0.4859], ["O", 0.4259, 0.7726, 0.9623], ["O", 0.0702, 0.9915, 0.9527], ["O", 0.4155, 0.1953, 0.7912], ["Nb", 0.3726, 0.5221, 0.5884], ["O", 0.7759, 0.9324, 0.614], ["Lu", 0.038, 0.9005, 0.7962], ["O", 0.3379, 0.0878, 0.7016], ["Lu", 0.0872, 0.6744, 0.5581], ["O", 0.5099, 0.936, 0.646], ["Lu", 0.8376, 0.3364, 0.9062], ["O", 0.6858, 0.2929, 0.8545], ["O", 0.3131, 0.5406, 0.6464], ["O", 0.1099, 0.9777, 0.7385], ["Lu", 0.2958, 0.0605, 0.7701], ["Nb", 0.142, 0.3191, 0.7278], ["O", 0.9816, 0.5421, 0.5239], ["O", 0.0165, 0.0383, 0.5184], ["O", 0.688, 0.302, 0.5236], ["O", 0.6081, 0.071, 0.9874], ["Lu", 0.5566, 0.0284, 0.7048], ["Lu", 0.8474, 0.3873, 0.5562], ["O", 0.0097, 0.3746, 0.6842], ["Lu", 0.3305, 0.4751, 0.8246], ["O", 0.2534, 0.4351, 0.9538], ["Lu", 0.18, 0.0173, 0.6724], ["O", 0.8972, 0.8536, 0.4764], ["O", 0.7711, 0.0077, 0.5373], ["O", 0.9766, 0.9299, 0.8671], ["O", 0.5036, 0.6149, 0.6183], ["O", 0.9526, 0.9018, 0.6701], ["Lu", 0.9102, 0.042, 0.7196], ["O", 0.2436, 0.3374, 0.6777], ["Lu", 0.6781, 0.2983, 0.6405], ["Nb", 0.9597, 0.2355, 0.6388], ["O", 0.892, 0.195, 0.7721]]}, "definitions": "The barrier for holes is the channel's valence edge less the insulator's, and that for electrons is the insulator's conduction edge less the channel's. By our own rule, the glass's valence edge passes over one filled level for every 20 anions, which in oxides usually puts it 0.2 to 0.7 eV under the highest, and with nitrogen can put it further. Its conduction edge passes over up to as many empty levels that are spread over fewer than ten atoms.", "run_times": ["r²SCAN and HSE06 on the channel's crystal in our DFT code (8 atoms): 44 s on 16 vCPUs (Intel Xeon).", "melt, quench and vibrations of the glass with PET-MAD, 6 runs (97 atoms): 1,329 to 2,010 s each on 4 vCPUs (AMD EPYC).", "r²SCAN relaxation of the glass in our DFT code, 6 runs (97 atoms): 273 to 739 s each on 16 vCPUs (AMD EPYC, Intel Xeon).", "levels of the glass in our DFT code, once with HSE06 and twice with dielectric-dependent PBE0, 6 runs (97 atoms): 426 to 584 s each on 16 vCPUs (AMD EPYC).", "melt and quench of the insulator on the channel with PET-MAD, 10 runs (223 atoms): 805 to 1,343 s each on 16 vCPUs (AMD EPYC).", "r²SCAN relaxation of the stack in our DFT code, 10 runs (223 atoms): 290 to 1,393 s each on 16 vCPUs (AMD EPYC, Intel Xeon)."]}